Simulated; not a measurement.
{"material": "amorphous Zr₆₃Al₃₇ oxide", "nominal_atomic_percent": {"Al": 13.14, "O": 64.48, "Zr": 22.38}, "how_its_cells_were_made": "The learned potential PET-MAD-S 1.6 cooled 6 melts of about 101 atoms (starting temperature 3300 to 4000 K) at 72 to 88 K/ps, with its pressure corrected to DFT's, to 45% of their starting temperature, and then to 300 K in a few ps. VASP, in r²SCAN+rVV10 without spin, then relaxed each glass's atoms and volume at 0 K. Springs kept the hot anions from pairing. So fast a quench leaves more disorder than a real glass has, and the composition may really crystallise or unmix.", "cells": 6, "density": {"method": "The volume that VASP's r²SCAN+rVV10 gave after the learned potential's quench.", "known_error": "It was 4% from the measured density (root mean square) in 45 oxide glasses and dense films.", "g_per_cm3": 4.76}, "thermal_conductivity": {"method": "Calculated by the harmonic theory of Allen and Feldman, in r²SCAN+rVV10 without spin, by our plane-wave PAW DFT code. That relaxed each cell's atoms again at its volume, to 0.003 eV/Å, and found its force constants by perturbation theory, at 500 eV and Γ. They were interpolated to 4×4×4 wavevectors, with the long-ranged forces of the Born charges. A mode's diffusivity sums its couplings to the others by the heat flux, and we gave that sum's delta function a Gaussian's standard deviation of 1.2 to 1.3 meV, which is four spacings of the lower half of the modes. The modes have Bose–Einstein statistics, and the structure is frozen at every temperature. Anharmonicity, the long free paths of sound waves, any electrons' heat and a film's interfaces are left out.", "known_error": "It usually reads low, and it failed its check on films. For about 55 bulk oxide glasses at room temperature, it gave a median 0.8 of the measured value, and 0.65 to 1.1 for eight in ten. About a quarter of those were measured as diffusivities, which we multiplied by our own heat capacities. For 19 oxide and nitride films the median was 0.8 too, but that range was 0.5 to 1.6, and it predicted the changes between one laboratory's films no better than assuming none. In–Zn and In–Ga–Zn oxides read 0.45 to 0.75, and no oxide of Hf or Zr could be checked. Other temperatures are nearly unchecked, and the cold values can be much lower still, as Si₃N₄'s was at 100 K.", "numerical_tests": "In tests on three to fourteen oxide cells each, other k-points, a higher cutoff or HSE06 moved the value at 300 K by under 2%. Twice the atoms moved Al₂O₃'s by 2%, and SiO₂'s by −1 ± 8%. VASP's force constants, with our own sum, agreed within 3% in two cells.", "cautions": ["Some of these results are doubtful; see the notes after them."], "at_300_k_w_per_m_k": 1.08, "its_standard_error_over_the_cells": 0.02, "by_cell_at_300_k_w_per_m_k": {"1": 1.13, "2": 1.03, "3": 1.06, "4": 1.05, "5": 1.14, "6": 1.07}, "thermal_diffusivity_at_300_k_mm2_per_s": 0.434, "by_temperature_w_per_m_k": {"100 K": 0.483, "150 K": 0.707, "200 K": 0.874, "250 K": 0.995, "300 K": 1.08, "400 K": 1.19, "500 K": 1.25, "600 K": 1.29}, "notes_on_the_results": {"cautions": ["In cell 6, the Bragg reflections are near or over our limit for a glass, so there may be some crystalline order.", "In cells 4 and 6, some interpolated modes away from Γ are imaginary, and are left out.", "In cell 4, halving or doubling the Gaussian changes the value at 100 K by 11%."]}}, "minimum_thermal_conductivity": {"method": "Cahill and Pohl's formula, for comparison, with the speeds of sound from Voigt's averages of VASP's r²SCAN+rVV10 elastic constants. For those a learned potential proposed how the ions follow a strain.", "known_error": "For about 75 oxides and nitrides, the value at 300 K was a median 1.0 times the measured one, and 0.7 to 1.6 for eight in ten. Such cells' Young's moduli average about a fifth under the measured ones, so the speeds are probably a tenth low.", "longitudinal_and_transverse_speeds_km_per_s": [6.24, 3.2], "at_300_k_w_per_m_k": 1.1, "at_high_temperature_w_per_m_k": 1.3}, "thermodynamics": {"method": "Our harmonic sums over the same r²SCAN+rVV10 modes of our DFT code, at constant volume.", "known_error": "They weren't checked against measurements. They leave out anharmonicity, expansion, the glass transition and the configurational entropy.", "heat_capacity_j_per_g_k": {"100 K": 0.184, "150 K": 0.301, "200 K": 0.396, "250 K": 0.469, "300 K": 0.524, "400 K": 0.595, "500 K": 0.636, "600 K": 0.661}, "vibrational_entropy_at_300_k_j_per_k_and_mole_of_atoms": 16.9, "zero_point_energy_mev_per_atom": 75.9}, "vibrations": {"method": "Our sums over the same harmonic r²SCAN+rVV10 modes and Allen–Feldman diffusivities of our DFT code, with the cells pooled. A participation ratio is 1 where all atoms share a mode's energy equally.", "known_error": "They weren't checked against measurements. In four cells of various glasses, VASP's wavenumbers agreed within about 5 cm⁻¹ (root mean square). So small a cell describes the lowest band poorly, and overstates a localised mode's participation ratio.", "columns": ["per cent of the modes", "their mean diffusivity in mm²/s", "per cent of the conductivity at 300 K", "their mean participation ratio at Γ", "per cent of the infrared intensity at Γ, by the Born charges of every cell"], "by_wavenumber_per_cm": {"0 to 50": [0.9, 1.478, 4.3, 0.17, 0.2], "50 to 100": [4.0, 0.733, 9.4, 0.26, 0.7], "100 to 150": [7.2, 0.57, 12.7, 0.3, 1.4], "150 to 200": [8.1, 0.506, 12.3, 0.37, 3.2], "200 to 250": [8.5, 0.462, 11.4, 0.43, 5.6], "250 to 300": [8.5, 0.424, 10.0, 0.46, 8.0], "300 to 350": [7.8, 0.392, 8.0, 0.46, 10.0], "350 to 400": [7.5, 0.366, 6.7, 0.45, 9.7], "400 to 450": [7.2, 0.358, 5.9, 0.42, 11.7], "450 to 500": [7.3, 0.342, 5.3, 0.39, 10.6], "500 to 550": [6.6, 0.306, 3.9, 0.37, 10.2], "550 to 600": [5.4, 0.301, 2.9, 0.35, 7.0], "600 to 650": [4.5, 0.292, 2.1, 0.32, 5.9], "650 to 700": [3.9, 0.304, 1.7, 0.3, 4.9], "700 to 750": [4.0, 0.281, 1.4, 0.28, 3.5], "750 to 800": [3.7, 0.263, 1.1, 0.23, 2.7], "800 to 850": [2.8, 0.218, 0.6, 0.16, 2.3], "850 to 900": [1.6, 0.162, 0.2, 0.09, 1.6], "900 to 950": [0.5, 0.115, 0.0, 0.03, 0.8]}}, "dielectric_response": {"method": "Perturbation theory in r²SCAN+rVV10 by our DFT code, on a shifted 2×2×2 mesh, with the ions' part from the harmonic modes at Γ. One soft mode can dominate that part in a cell, so these are medians over every cell.", "known_error": "These weren't themselves checked against measurements. In 356 oxide cells both constants were a median 2% above those of a method in VASP, whose static constant erred by about 25% against measured oxides. That one was 1.6 to 1.8 times too high for five of nine films with much La or Zr, and only 0.4 to 0.6 of the four highest measured constants, those of Nb₂O₅, SrTa₂O₆, LaLuO₃ and a bismuth borate.", "electronic_dielectric_constant": 4.08, "static_dielectric_constant": 18.8, "mean_born_charges_e": {"Al": 2.99, "O": -2.34, "Zr": 4.97}}, "run_times": ["r²SCAN+rVV10 relaxation, perturbation theory with a field and Allen–Feldman sums in our DFT code, 6 runs (96 to 104 atoms): 422 to 569 s each on 16 vCPUs (AMD EPYC)."]}